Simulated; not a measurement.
{"formula": "MgNb5O8", "space_group": "P4/m", "property": "optical response and colour of a metal", "method": {"name": "r²SCAN", "program": "dft", "known_error": "In our tests on 21 metals, its reflectance near 633 nm missed the measured one by 4 percentage points in the median, but by 19 to 28 in copper, TiN and AuAl₂, and in an earlier test by 38 in VN."}, "notes": ["The spectrum is that of independent particles, without local fields or spin–orbit coupling. The free electrons' damping isn't calculated, but taken as 0.1 eV. The transitions between bands are smeared by 0.1 eV, and their lifetimes, which would smooth peaks and dips, are left out.", "A reflectance is a flat surface's at normal incidence, and the colour is that of its mirror reflection in daylight. They and ε are means over polarisations. The film is free-standing and has that mean ε, and the sunlight is AM1.5G. The sphere is far smaller than the wavelength, and a value for a range is a mean over photon energy.", "Correlation, which makes the electrons of a narrow d band heavier, is left out, so the real plasma energies are probably lower.", "The lowest plasmon is taken as the first energy at which ε₁ rises through zero with an ε₂ under 2, or under 5 if that zero is sharp. The strongest peak of energy loss can lie far higher."], "structure": {"cell": {"a": 6.502, "c": 4.092}, "sites": [["Mg", "1a", 0, 0, 0], ["Nb", "1c", 0.5, 0.5, 0], ["Nb", "4k", 0.2086, 0.3962, 0.5], ["O", "4j", 0.1989, 0.3761, 0], ["O", "4k", 0.0959, 0.7086, 0.5]], "relaxed_in": "r²SCAN", "starting_structure": "a guess, made by putting other elements into another crystal's structure, and relaxing or resizing it with learned potentials"}, "values": {"unscreened_plasma_energy_of_free_electrons_eV": 2.41, "least_unscreened_plasma_energy_over_polarisations_eV": 2.24, "polarisation_of_plasmon_and_onset": "along c", "lowest_plasmon_eV": 3.11, "interband_onset_eV": 0.41, "width_of_clear_window_above_plasmon_eV": 0.0, "reflectance_percent": {"450 nm": 40, "550 nm": 41, "633 nm": 35, "650 nm": 35}, "permittivity_at_633_nm": {"ε1": 11, "ε2": 9.6}, "interband_ε2": {"0.5 eV": 9.8, "0.75 eV": 5.1, "1 eV": 5.8, "1.25 eV": 5.5, "1.5 eV": 5.4, "2 eV": 10, "3 eV": 6.7, "5 eV": 7.9}, "colour_CIELAB": {"L*": 69, "a*": -4, "b*": 0, "C*": 4}, "sunlight_absorbed_by_an_opaque_piece_percent": 65, "daylight_through_a_10_nm_film_percent": 35, "width_of_hyperbolic_range_eV": 0.0, "absorption_of_a_small_sphere_in_water_um2_per_um3": {"400 to 700 nm": 17, "700 to 1350 nm": 5.2}, "mean_interband_ε2_from_800_to_2500_nm": 5.7}, "ground_state": {"method": "r²SCAN", "program": "dft", "energy_above_hull_meV_per_atom": 235, "magnetic_order": "none"}, "notes_on_the_results": {"notes": ["The free electrons' plasma energy is 2.41 eV (2.2 across c and 2.7 along c). The plasmon is given for light polarised along c, where the crystal conducts best. That polarisation's ε₁ first rises through zero at 0.71 eV, but with an ε₂ of 3.9 that is too damped to count as a plasmon. With such a loss a zero counts only if its width is under a fifth of its energy, and this one's width is 0.19 eV, which depends on the assumed damping. The lowest zero that is sharp, or has little loss, is the plasmon at 3.11 eV. By axis, the lowest plasmons are: none under 8 eV (a zero at 0.73 eV is too damped) across c and 3.11 eV (a zero at 0.71 eV is too damped) along c.", "Up to 8 eV, the mean ε₂ of the transitions between bands has local peaks of 14 at 2.2 eV and 9.5 at 5.3 eV. For light polarised along c, the ε₂ of the transitions between bands first reaches 1 at 0.41 eV. It is over 1 at the plasmon, so no clear window, in which it would stay under 1, opens there.", "At 633 nm, by axis, ε is 7.8 + 6.4i across c and 18 + 16i along c. Depending on the polarisation, it reflects 30% across c and 46% along c, a contrast of 16 points.", "Between 0.5 and 5 eV, a small sphere of it in water absorbs with its most prominent peak at 2.96 eV, where its cross-section for each volume is 38 μm² per μm³ and ε is −2.1 + 3.7i for the polarisation that absorbs most. The sphere's plasmon needs ε₁ near −3.5 and a small ε₂.", "From 2.30 eV to 3.11 eV, ε₁ is negative for one polarisation and positive for another, and that is the widest of several such stretches. But to count as hyperbolic it has to be larger in size than ε₂ in both, and no such range is 0.05 eV wide. Within that stretch it comes nearest at 2.85 eV, where ε is 6.0 + 9.6i across c and −3.6 + 5.7i along c."]}, "run_times": {"this_property": ["r²SCAN single point with independent-particle optics (14 atoms, 350 k-points, 81 empty bands): 22 min on 4 vCPUs (AMD EPYC)."]}}